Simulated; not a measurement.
{"formula": "Ca2(PO4)Cl", "space_group": "Pbcm", "property": "lattice thermal conductivity", "of": {"temperature_K": 300}, "method": {"name": "the phonons' Boltzmann equation with three-phonon, four-phonon and isotope scattering, and wave-like tunnelling between branches, on forces from r²SCAN", "program": "The DFT code, phono3py 4.13 and FourPhonon 1.3, with our own scripts for the force constants", "known_error": "In our test of r²SCAN near 300 K on 44 crystals that are bonded in three dimensions, it lay typically 13% above single crystals' measured values and 50% above polycrystals', and one in ten was off by a factor of 2."}, "notes": ["The conductivity is a mean over directions, for the perfect lattice as it is at 0 K, whether or not that survives to this temperature.", "The force constants were fitted to the forces in 46 randomly displaced supercells, with Born charges found by perturbation theory with r²SCAN.", "The strongest bonds set the cubic forces' share, which says little of a loosely held atom.", "The carriers' medians are weighted by the heat that each mode carries, and that of the free path needn't be the product of the other two. These medians follow whichever modes still carry the heat, so more scattering can raise them.", "Branches are counted from the lowest at each wavevector.", "The phonons' mesh has 147 wavevectors, and a listed mode's share of the heat is that of all its equivalent wavevectors together. The modes nearest Γ also stand for the longer waves that the mesh misses, so their shares, and those of the lowest frequencies, depend on the mesh.", "Tunnelling between branches is in the conductivity, and is left out of the shares of the heat and of the medians.", "Wavevectors q are in the reciprocal axes of the conventional cell.", "The remaining notes are on the crystal's structure and ground state.", "The gap in r²SCAN is typically 20 to 30% too narrow, by our tests."], "values": {"conductivity_W_per_m_K": 2.8, "conductivity_by_axis_W_per_m_K": {"a": 2.2, "b": 3.9, "c": 2.4}, "isotopically_pure_conductivity_W_per_m_K": 2.9, "conductivity_in_100_nm_grains_W_per_m_K": 2.5, "conductivity_by_axis_within_one_100_nm_grain_W_per_m_K": {"a": 2.0, "b": 3.4, "c": 2.2}, "frequency_below_which_heat_is_carried_in_100_nm_grains_cm-1": {"50%": 89, "90%": 240}, "percent_of_heat_by_the_lowest_three_branches_in_100_nm_grains": 41, "lattice_thermal_diffusivity_mm2_per_s": 1.4, "isochoric_heat_capacity_MJ_per_m3_K": 2.1, "heat_carriers": {"median_free_path_nm": 8.9, "median_speed_km_per_s": 2.8, "median_lifetime_ps": 3.1, "percent_of_heat_capacity_that_carries_half_the_heat": 2.5}, "frequency_below_which_heat_is_carried_cm-1": {"50%": 81, "90%": 222}, "percent_of_heat_by_frequency_cm-1": {"0 to 50": 22, "50 to 100": 42, "100 to 150": 16, "150 to 200": 7, "200 to 250": 4, "250 to 300": 3, "over 300": 5}, "percent_of_heat_by_branch": {"1": 19, "2": 18, "3": 10, "4": 6, "5": 7, "6": 5, "7 to 96": 36}, "modes_that_carry_the_most_heat": [{"branch": 3, "at": "q = (0, 1/7, 0)", "equivalent_wavevectors": 2, "frequency_cm-1": 50, "speed_km_per_s": 6.8, "lifetime_ps": 9.8, "percent_of_heat": 3.2}, {"branch": 1, "at": "q = (0, 1/7, 1/3)", "equivalent_wavevectors": 4, "frequency_cm-1": 45, "speed_km_per_s": 3.6, "lifetime_ps": 9.1, "percent_of_heat": 2.3}, {"branch": 2, "at": "q = (0, 1/7, 0)", "equivalent_wavevectors": 2, "frequency_cm-1": 27, "speed_km_per_s": 3.9, "lifetime_ps": 21, "percent_of_heat": 2.3}, {"branch": 1, "at": "q = (1/7, 0, 0)", "equivalent_wavevectors": 2, "frequency_cm-1": 26, "speed_km_per_s": 3.3, "lifetime_ps": 21, "percent_of_heat": 2.0}, {"branch": 2, "at": "q = (0, 0, 1/3)", "equivalent_wavevectors": 2, "frequency_cm-1": 36, "speed_km_per_s": 3.5, "lifetime_ps": 12, "percent_of_heat": 2.0}, {"branch": 1, "at": "q = (1/7, 1/7, 0)", "equivalent_wavevectors": 4, "frequency_cm-1": 36, "speed_km_per_s": 3.5, "lifetime_ps": 10, "percent_of_heat": 1.8}, {"branch": 2, "at": "q = (1/7, 0, 0)", "equivalent_wavevectors": 2, "frequency_cm-1": 30, "speed_km_per_s": 3.5, "lifetime_ps": 17, "percent_of_heat": 1.8}, {"branch": 7, "at": "q = (1/7, 1/7, 1/3)", "equivalent_wavevectors": 8, "frequency_cm-1": 98, "speed_km_per_s": 4.3, "lifetime_ps": 2.9, "percent_of_heat": 1.7}], "heat_capacity_weighted_anharmonic_linewidth_percent_of_frequency": 2.0, "cubic_forces_at_classical_thermal_displacements_percent_of_harmonic": 14, "four_phonon_percent_of_heat_carrying_phonons_scattering": 11, "tunnelling_percent_of_conductivity": 17}, "structure": {"cell": {"a": 6.169, "b": 6.984, "c": 10.798}, "sites": [["Ca", "4c", 0.1323, 0.25, 0], ["Ca", "4d", 0.37, 0.5286, 0.25], ["P", "4c", 0.6358, 0.25, 0], ["O", "8e", 0.217, 0.576, 0.0231], ["O", "8e", 0.4878, 0.2284, 0.6151], ["Cl", "4d", 0.0124, 0.2878, 0.25]], "relaxed_in": "r²SCAN", "starting_structure": "a measured one from the Crystallography Open Database"}, "ground_state": {"method": "r²SCAN", "program": "dft", "energy_above_hull_meV_per_atom": 0, "magnetic_order": "none"}, "notes_on_the_results": {"notes": ["The conductivity would be 12% higher without four-phonon scattering, and unchanged in the relaxation-time approximation.", "Our own correction for the longest sound waves, which phono3py's mesh samples poorly, gives 9% of the conductivity.", "The grains' walls are taken to scatter every phonon. The conductivity in grains includes 0.50 W/(m K) of tunnelling, which was calculated again with the walls' scattering added to the modes' widths. The values by axis within one grain include tunnelling.", "Tunnelling isn't calculated again for the mean values without four-phonon scattering and with one isotope of each element, but is held at 0.49 W/(m K).", "By the fitted force constants, the lowest optical mode at Γ is 55 cm⁻¹, with 96% of its kinetic energy on Cl; and the lowest mode of the waves that double the cell, at q = (1/2, 0, 0), is 48 cm⁻¹, with 94% of its kinetic energy on Cl. A mode can be low because its atoms are heavy, so these shares needn't show which atom is held most loosely.", "A separate calculation of its harmonic spectrum, by frozen waves, found no imaginary mode at its own wavevectors."]}, "run_times": {"this_property": ["Drawing of randomly displaced supercells: 3 s on 4 vCPUs (AMD EPYC).", "r²SCAN single point, 50 runs: from 8 s (96 atoms, 2 k-points) to 57 s (160 atoms, 6 k-points) on 16 vCPUs (AMD EPYC), summing to 17 min.", "r²SCAN DFPT permittivity and Born charges with their ground state (32 atoms, 24 k-points, further k-points of its own for the field's response): 16 s on 16 vCPUs (AMD EPYC).", "phono3py and FourPhonon, phonon Boltzmann transport with three-phonon scattering and randomly sampled four-phonon processes, after a fit of force constants to given forces (32 atoms, 147 three-phonon q-points): 7.5 min on 16 vCPUs (AMD EPYC).", "Together these used 6.6 vCPU-hours."]}}